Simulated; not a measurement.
{"formula": "CsK3Se2", "space_group": "Pmc2_1", "property": "Bader charges", "method": {"name": "r²SCAN+rVV10, with Bader's analysis of the density", "program": "our DFT code", "known_error": "In our tests on over 100 crystals, our DFT code's and VASP's mean charges of an element differed by 0.01 e in the median, and by about 0.3 e at most, in perchlorates, where our DFT code's match a calculation with all the electrons."}, "notes": ["A Bader charge is not an oxidation state: in a salt it's usually smaller, and in an alloy it also counts how the atoms share the space.", "Our own script averages the atoms' charges, and gives any maximum of the density on a bond between two like atoms of a non-metal or metalloid to those atoms.", "The remaining notes are on the crystal's structure and ground state.", "The gap in r²SCAN+rVV10 is typically 20 to 30% too narrow, by our tests."], "values": {"mean_charges_e": {"Cs": 0.72, "K": 0.77, "Se": -1.52}, "mean_basin_volumes_Å3": {"Cs": 39.7, "K": 23.7, "Se": 51.2}}, "structure": {"cell": {"a": 5.193, "b": 9.748, "c": 8.422}, "sites": [["Cs", "2a", 0, 0.0636, 0], ["K", "2a", 0, 0.3288, 0.3727], ["K", "2b", 0.5, 0.1762, 0.6741], ["K", "2b", 0.5, 0.4304, 0.0439], ["Se", "2a", 0, 0.3624, 0.7576], ["Se", "2b", 0.5, 0.1511, 0.2835]], "relaxed_in": "r²SCAN+rVV10", "starting_structure": "a calculated one from the Alexandria database"}, "ground_state": {"method": "r²SCAN+rVV10", "program": "our DFT code", "energy_above_hull_meV_per_atom": 12, "magnetic_order": "none"}, "run_times": {"this_property": ["Our DFT code, r²SCAN+rVV10 single point with Bader charges (12 atoms, 90 k-points): 82 s on 4 vCPUs (Intel Xeon)."]}}